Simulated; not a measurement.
{"material": "amorphous B₅₂Si₄₈ oxide", "nominal_atomic_percent": {"B": 18.98, "O": 63.5, "Si": 17.52}, "how_its_cells_were_made": "The learned potential PET-MAD-S 1.6 cooled 6 melts of about 100 atoms (starting temperature 3700 to 4500 K) at 100 to 120 K/ps, with its pressure corrected to DFT's, to 45% of their starting temperature, and then to 300 K in a few ps. VASP, in r²SCAN+rVV10 without spin, then relaxed each glass's atoms and volume at 0 K. Springs kept the hot anions from pairing. So fast a quench leaves more disorder than a real glass has, and the composition may really crystallise or unmix.", "caution": "Some of these results are doubtful; see the notes after them.", "cell": "Number 2 of 6. One cell's values scatter about the glass's.", "atoms_in_the_cell": {"B": 20, "O": 66, "Si": 18}, "structure": {"method": "A learned potential's quench, last relaxed in r²SCAN+rVV10 by our DFT code.", "cubic_cell_side_angstrom": 11.249, "positions_angstrom": {"B": [[11.02, 8.87, 6.12], [9.95, 2.41, 1.06], [6.05, 1.53, 6.27], [3.1, 5.63, 3.82], [5.28, 10.64, 5.71], [7.59, 0.26, 1.42], [2.74, 6.94, 7.8], [7.31, 9.53, 5.44], [9.3, 9.3, 9.42], [8.93, 4.7, 0.75], [7.03, 7.45, 4.39], [1.87, 1.81, 4.99], [1.32, 0.03, 3.33], [7.73, 3.25, 7.09], [0.23, 9.79, 8.44], [6.47, 5.03, 10.03], [9.21, 1.11, 3.1], [9.24, 1.66, 7.82], [10.97, 5.61, 0.41], [6.8, 3.73, 0.75]], "O": [[9.58, 3.53, 0.4], [3.71, 0.08, 9.33], [5.31, 5.77, 9.89], [4.36, 5.78, 3.28], [7.89, 8.45, 4.84], [1.36, 10.54, 8.44], [6.35, 2.74, 1.55], [7.47, 7.05, 7.55], [4.53, 10.96, 4.62], [10.8, 5.66, 3.98], [6.31, 0.72, 9.61], [7.67, 4.66, 1.24], [2.91, 4.74, 4.83], [6.67, 7.94, 10.03], [1.8, 8.81, 0.74], [5.97, 9.46, 5.73], [1.31, 9.91, 3.21], [10.54, 9.89, 9.43], [10.56, 9.98, 5.46], [6.86, 2.18, 7.12], [4.16, 8.19, 10.72], [0.74, 5.3, 6.31], [9.17, 7.93, 9.36], [11.01, 10.24, 1.16], [10.77, 1.57, 0.37], [9.62, 5.85, 0.55], [8.19, 10.09, 9.44], [1.12, 2.84, 5.46], [1.25, 0.83, 2.22], [7.27, 4.49, 6.88], [8.31, 0.21, 2.59], [2.72, 3.92, 7.32], [8.21, 0.48, 0.22], [7.69, 5.57, 9.68], [0.44, 5.3, 1.54], [6.4, 3.82, 10.68], [2.04, 6.35, 3.31], [8.02, 10.66, 5.73], [3.22, 2.0, 5.03], [11.17, 7.71, 5.44], [5.69, 6.67, 1.01], [9.83, 0.71, 7.04], [3.24, 7.22, 6.73], [3.86, 8.04, 2.08], [0.05, 8.88, 7.45], [4.47, 1.55, 0.08], [0.35, 5.69, 10.45], [9.43, 5.87, 6.25], [9.6, 2.19, 2.36], [5.51, 0.34, 6.7], [0.02, 7.76, 2.37], [2.67, 6.34, 0.28], [1.37, 0.61, 4.56], [7.07, 6.25, 5.03], [4.34, 1.55, 2.72], [4.39, 2.56, 8.91], [6.23, 0.15, 1.5], [8.83, 1.38, 9.1], [6.22, 7.69, 3.33], [9.67, 0.96, 4.37], [5.8, 1.97, 4.98], [2.53, 4.21, 9.91], [1.61, 0.23, 10.9], [2.2, 6.68, 8.96], [9.04, 2.94, 7.34], [1.87, 1.88, 8.83]], "Si": [[0.51, 6.27, 2.83], [5.32, 1.49, 1.44], [4.47, 1.31, 4.3], [1.89, 4.21, 5.96], [10.84, 6.13, 5.54], [5.43, 7.18, 10.73], [7.77, 7.14, 9.14], [7.87, 0.36, 9.88], [2.11, 0.36, 9.38], [7.83, 5.93, 6.42], [5.05, 7.01, 2.47], [9.55, 11.21, 5.63], [0.7, 9.14, 1.91], [3.09, 7.87, 0.66], [0.52, 0.4, 0.81], [1.96, 5.68, 10.23], [4.79, 1.22, 9.76], [2.88, 3.15, 8.73]]}}, "density": {"method": "The volume that VASP's r²SCAN+rVV10 gave after the learned potential's quench.", "known_error": "It was 4% from the measured density (root mean square) in 45 oxide glasses and dense films.", "g_per_cm3": 2.07}, "thermal_conductivity": {"method": "Calculated by the harmonic theory of Allen and Feldman, in r²SCAN+rVV10 without spin, by our plane-wave PAW DFT code. That relaxed the cell's atoms again at its volume, to 0.003 eV/Å, and found its force constants by perturbation theory, at 500 eV and Γ. They were interpolated to 4×4×4 wavevectors, with the long-ranged forces of the Born charges. A mode's diffusivity sums its couplings to the others by the heat flux, and we gave that sum's delta function a Gaussian's standard deviation of 1.7 meV, which is four spacings of the lower half of the modes. The modes have Bose–Einstein statistics, and the structure is frozen at every temperature. Anharmonicity, the long free paths of sound waves, any electrons' heat and a film's interfaces are left out.", "known_error": "It usually reads low, and it failed its check on films. For about 55 bulk oxide glasses at room temperature, it gave a median 0.8 of the measured value, and 0.65 to 1.1 for eight in ten. About a quarter of those were measured as diffusivities, which we multiplied by our own heat capacities. For 19 oxide and nitride films the median was 0.8 too, but that range was 0.5 to 1.6, and it predicted the changes between one laboratory's films no better than assuming none. In–Zn and In–Ga–Zn oxides read 0.45 to 0.75, and no oxide of Hf or Zr could be checked. Other temperatures are nearly unchecked, and the cold values can be much lower still, as Si₃N₄'s was at 100 K.", "at_300_k_w_per_m_k": 0.639, "along_x_y_and_z_at_300_k_w_per_m_k": [0.595, 0.649, 0.672], "by_temperature_w_per_m_k": {"100 K": 0.319, "150 K": 0.432, "200 K": 0.519, "250 K": 0.585, "300 K": 0.639, "400 K": 0.718, "500 K": 0.772, "600 K": 0.811}}, "dielectric_response": {"method": "Perturbation theory in r²SCAN+rVV10 by our DFT code, on a shifted 2×2×2 mesh, with the ions' part from the harmonic modes at Γ. One soft mode can dominate that part in a cell.", "known_error": "These weren't themselves checked against measurements. In 356 oxide cells both constants were a median 2% above those of a method in VASP, whose static constant erred by about 25% against measured oxides. That one was 1.6 to 1.8 times too high for five of nine films with much La or Zr, and only 0.4 to 0.6 of the four highest measured constants, those of Nb₂O₅, SrTa₂O₆, LaLuO₃ and a bismuth borate.", "electronic_dielectric_constant": 2.15, "static_dielectric_constant": 3.56, "mean_born_charges_e": {"B": 2.15, "O": -1.53, "Si": 3.22}}, "notes_on_the_results": {"caution": ["In this cell, as last relaxed in r²SCAN+rVV10 by our DFT code, boron has only two neighbours within 2 Å at 1 of 20 sites. The learned potential's fast quench often leaves such atoms, which a real glass needn't have. In r²SCAN+rVV10, cells with them typically have a harmonic mode at 1,800 to 2,100 cm⁻¹, which cells without them lack."]}, "run_times": ["r²SCAN+rVV10 relaxation, perturbation theory with a field and Allen–Feldman sums in our DFT code (104 atoms): 428 s on 16 vCPUs (AMD EPYC)."]}